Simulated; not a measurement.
{"title": "Selective deposition: binding and first reactions of MoO₂Cl₂ [dichlorodioxomolybdenum] on amorphous InGaZnO₄ with 6.9 OH per nm²", "notation": "A star marks what is bound to the surface.", "series": [{"series": "Selective deposition: MoO₂Cl₂ [dichlorodioxomolybdenum] on each surface", "what_changes": "the surface"}, {"series": "Selective deposition: each precursor on amorphous InGaZnO₄ with 6.9 OH per nm²", "what_changes": "the precursor"}], "method": {"slab": "The slab was cut from a glass that the learned potential PET-MAD-S 1.6 quenched from the melt, and that r²SCAN+rVV10 relaxed to zero stress. Its lower part is held, and carries three split water molecules. That potential placed the water, and annealed the slab, and r²SCAN+rVV10 then chose among several forms. For this record DFT relaxed all but the 49 held atoms of the slab's 105 (Ga₁₂In₁₂Zn₁₂H₁₄O₅₅), in a periodic cell of 10.83 by 10.76 Å at 88° (1.16 nm²) that is 30 Å high.", "dft": "Plane-wave PAW DFT, with a cutoff of 540 eV (around which the plane waves fade out), the Γ point alone, Gaussian smearing of 0.01 eV and a dipole correction. Each gas is one molecule in a box, at the same cutoff. Structures were converged on r²SCAN+rVV10's own forces, to 0.03 eV/Å unless a doubt says otherwise, by our optimiser, in which a learned potential only chooses the next point. Each energy is then a single point with a search for lower electronic states, magnetic ones included. The values in HSE06-D3(BJ), optB88-vdW, rev-vdW-DF2 and ωB97M-V are such single points on r²SCAN+rVV10's structures, and not those methods' own minima or saddles.", "search_for_poses": "Poses of the whole molecule were proposed by the learned potential PET-MAD-S 1.6.0 and another learned potential, from 208 starts and by brief heating. DFT relaxed 7 of the lowest. The bound state is the lowest that stayed whole, of those and of the reactions' own starts, and a lower one may exist.", "search_for_reactions": "The sorts of reaction were chosen by rule, from the molecule's groups and the face's sites. Each was searched with the potential PET-MAD (PET-MAD-S 1.6, learned from r²SCAN without spin), with D3(BJ) added, from many docked starts at a few sites of each kind and from the lowest poses, by climbing from half-made bonds and by driving them. A second search with a learned potential proposed further paths. DFT followed the likeliest paths of the likeliest sorts, going by their tops and by how firmly their products are held. A product is its own path's, and a lower one may lie at another site. A saddle has a negative curvature in DFT, and was followed down on both sides. No barrier was searched for between the gas, the bound state and a path's own start, unless its outcome or doubts say so. A lower path, or another reaction altogether, may exist.", "warnings": "The optimiser's points go through the program's interface for dynamics, which can warn of a trajectory's energy whenever the search jumps to an unrelated structure. A real change of electronic state at a given structure shows against its single point, and is then listed as a doubt.", "states": "All of these are r²SCAN+rVV10's, unless a key names another method. An atom's number is its place in the cell, and a bonded neighbour is any atom within about 1.3 times the sum of the covalent radii, which at a saddle can be a mere contact. Energies count from the surface before the step, with any arriving gas far away. An imaginary wavenumber is from DFT's curvature along a direction that the optimiser's model gave, so its size is a lower limit. A slab's gap and edges are those of the whole thin slab at its k-points, surface states and underside included, so they aren't the material's own. Where a molecule has no bound empty level, its LUMO is a state of its box. The dipole is the whole cell's, and is positive where its positive end is on top. Positions are those of the molecule and the atoms that hold it, with the vacuum along +z."}, "known_errors": ["This method's transition states missed our check against measurements: r²SCAN+rVV10 put 18 of 19, mostly of small molecules on silicon and metals, lower against the gas than experiments do, and was off by 0.38 eV on average (76% of their mean size, or 3.7 decades in a rate at 250 °C), and rev-vdW-DF2 by 0.30 eV (59%). A second check judged r²SCAN+rVV10's mean errors by pass marks that we fixed beforehand. Its measurements are mostly of small molecules, and its desorptions mostly of weakly bound ones, near 200 K. The 55 free-energy barriers to desorption from metals were 22% off, mostly too high, which passes, but is no better than guessing one value for all (rev-vdW-DF2 was 30% off, mostly too low, and misses). Without Au and Ag r²SCAN+rVV10's error is 32%, which would miss. The 31 on bare oxides and graphite were 18% off, which passes (rev-vdW-DF2 was 29% off, and misses). The 20 prefactors of desorption were 1.5 decades off, mostly too high, which only just passes, but is no better than guessing one value for all. The 16 free-energy barriers to a first reaction on metals were 26% off, mostly too low, which misses (rev-vdW-DF2 was 26% off, mostly too low, and misses). The 14 free-energy barriers to a layer's decomposition on metals were 51% off, mostly too high, which misses, and is no better than guessing one value for all (rev-vdW-DF2 was 50% off, and misses). The worst was four times too high, in a perfect layer that left its fragments no free site, and 3 more layers gave no value. The 10 chances that a precursor reacts at a collision were 4.2 decades off, too high in 8, which misses, and is no better than guessing one value for all (rev-vdW-DF2 was 4.0 decades off, too high in 8, and misses). About half of those references are our estimates from the dose that saturates a face, whereas the calculation is for its best site. The 12 chances that H₂ or CH₄ reacts at a collision with a metal were 1.6 decades off, too high in 12, which passes (rev-vdW-DF2 was 1.0 decades off, too high in 10, and passes). The 43 full layers' densities were 27% off, which misses. On metals the outcome was right for 42 of 43 molecules that react on heating, and 18 of 27 that leave whole, which misses. Another 5 of its slowest cases hadn't ended. No rate was checked for a precursor of Mo, Ru or Hf, on a native oxide, or for any precursor on a layer.", "In r²SCAN+rVV10, 39 bound states moved by 0.02 eV on average (1% of the binding), and by 0.2 eV at most. The tops of 34 fastest reactions moved by 0.11 eV (11% of the barrier): four were lower by 0.1 to 0.5 eV, and three were higher, the worst by 0.8 and 1.2 eV. Once a slower reaction's top fell by 0.5 eV, which made it the fastest. Both searches share their potentials and their rules for sites, so they can miss the same path.", "Outside the rates, energies are electronic ones, extrapolated to no smearing, with no zero-point, thermal or entropy terms and no spin–orbit coupling. They hold for this slab and coverage, and the slab's size wasn't varied for this case.", "The face is one ideal slab, without steps, defects or impurities other than any that its description names, and it carries one such molecule in each cell.", "These are calculated steps on ideal slabs, and no forecast of whether or where a film grows, even where the methods agree. A rule that we built on such steps called 22 of 50 published cases of selective deposition rightly (44%), where always saying “no selectivity” gets 25.", "The InGaZnO₄ slab isn't in its lowest form. The values here count from the slab as it was prepared, unless they say otherwise."], "doubts": ["This is one patch of 1.2 nm² of one glass, whose sites differ from each other and from other patches'.", "Some of these results are doubtful; see the notes after them."], "binding": {"value": {"quantity": "adsorption energy, which is negative where it binds. With its sign turned it's the barrier to desorption, if none lies in the way of adsorption", "eV": {"r²SCAN+rVV10": -2.09, "HSE06-D3(BJ)": -2.06, "optB88-vdW": -1.85, "rev-vdW-DF2": -1.61, "ωB97M-V": -2.06}, "agreement": "The slab's 5 methods with dispersion agree on the sign, and span 0.48 eV, or 23% of r²SCAN+rVV10's value."}, "relaxed_poses_above_the_lowest_in_r²SCAN+rVV10_eV": "0.00 (it reacted), 0.04, 0.06 (it reacted), 0.25, 0.28, 0.35, 0.58. These are the relaxations' own energies, before any search for a lower magnetic state.", "held_by": "2 bonds between its Mo and the face's O, 1 bond between its Cl and the face's Ga, 1 hydrogen bond between its O and the face's H and 1 hydrogen bond between its Cl and the face's H", "shortest_distances_Å": {"its Mo to the face's O": 2.0, "its Cl to the face's Ga": 2.28, "its O to the face's H": 1.82}, "its_most_stretched_bond": "Mo–Cl, by 22%", "states": {"the surface alone": {"bonded_neighbours_Å": {"O66": "H102 0.97, Ga81 1.78", "Ga81": "O66 1.78, O79 1.85, O67 1.86, O69 1.90"}, "bader_charges_e": {"O66": -1.24, "Ga81": 1.92}, "gap_eV": {"r²SCAN+rVV10": 1.91, "HSE06-D3(BJ)": 3.06}, "band_edges_from_the_vacuum_eV": {"r²SCAN+rVV10": {"highest_filled": -5.87, "lowest_empty": -3.96}, "HSE06-D3(BJ)": {"highest_filled": -6.7, "lowest_empty": -3.64}}, "dipole_e_Å": -0.32}, "the free molecule": {"bonded_neighbours_Å": {"Mo106": "O108 1.68, O107 1.68, Cl110 2.25, Cl109 2.25", "Cl110": "Mo106 2.25"}, "bader_charges_e": {"Mo106": 2.46, "Cl110": -0.48}, "homo_lumo_gap_eV": {"r²SCAN+rVV10": 4.18, "HSE06-D3(BJ)": 5.28}}, "the bound molecule": {"bonded_neighbours_Å": {"O66": "H102 0.98, Mo106 2.00, Ga81 2.02", "Ga81": "O79 1.86, O67 1.86, O69 1.92, O66 2.02, Cl110 2.28", "Mo106": "O107 1.69, O108 1.70, O66 2.00, O97 2.31, Cl109 2.33, Cl110 2.75", "Cl110": "Ga81 2.28, Mo106 2.75"}, "bader_charges_e": {"O66": -1.23, "Ga81": 1.93, "Mo106": 2.63, "Cl110": -0.63, "sum over the atoms from the gas": -0.16}, "gap_eV": {"r²SCAN+rVV10": 1.82, "HSE06-D3(BJ)": 2.97}, "dipole_e_Å": -0.65}}, "vibrations": {"method": "r²SCAN+rVV10, harmonic, with imaginary wavenumbers written as negative", "moving_atoms": "H3Cl2MoO4", "zero_point_energy_less_the_reactants_eV": 0.07, "wavenumbers_per_cm": [3812, 3480, 3418, 1038, 993, 953, 937, 928, 694, 579, 571, 539, 442, 398, 372, 359, 307, 290, 270, 253, 225, 212, 179, 140, 124, 117, 92, 81, 62, 41]}, "positions_Å": "O66 6.61 5.91 16.03; O67 8.43 7.95 15.54; O69 10.35 6.68 16.94; O79 9.16 4.89 15.64; Ga81 8.50 6.38 16.54; O97 5.84 8.52 16.91; H102 6.47 5.82 15.07; Mo106 5.14 6.36 17.31; O107 4.00 6.37 16.06; O108 4.90 4.85 18.04; Cl109 4.11 7.61 19.00; Cl110 7.56 6.49 18.61"}, "reactions": [{"sort": "scission of its Mo–Cl bond", "equation": "MoO₂Cl₂ → MoO₂Cl* + Cl*", "reacting_bonds": {"where_the_path's_search_began": "with the molecule's Mo brought to an O atom bonded to two Ga and one Zn, and its Cl to a Ga atom bonded to four O, across the bond between those", "bonds_to_form": ["Mo106–O69", "Cl109–Ga81"], "bonds_to_break": ["Mo106–Cl109"], "bonds_free_to_break_or_stay": ["O69–Ga81"]}, "outcome": "No barrier was found along this path. DFT followed it downhill to the reacted state. It starts 0.24 eV below the reactants apart, with the gas's nearest atom 2.7 Å from one of the surface's.", "values": [{"quantity": "reaction energy with all the products on the surface, from the reactants apart", "eV": {"r²SCAN+rVV10": -2.18, "HSE06-D3(BJ)": -2.28, "optB88-vdW": -2.21, "rev-vdW-DF2": -1.93, "ωB97M-V": -2.27}, "agreement": "The slab's 5 methods with dispersion agree on the sign, and span 0.35 eV, or 16% of r²SCAN+rVV10's value."}], "states": [{"state": "the path's start", "is": "no minimum, but the point from which DFT's free relaxation began, as the potential's search placed it", "energy_eV": -0.24, "lengths_Å": {"Mo106–O69": 4.19, "Cl109–Ga81": 4.52, "Mo106–Cl109": 2.26, "O69–Ga81": 1.9}}, {"state": "the path's end", "is": "a minimum", "energy_eV": -2.18, "lengths_Å": {"Mo106–O69": 1.85, "Cl109–Ga81": 2.18, "Mo106–Cl109": 4.2, "O69–Ga81": 3.33}, "bonded_neighbours_Å": {"O69": "Mo106 1.85, Zn73 1.96, Ga84 2.07", "Ga81": "O66 1.82, O67 1.85, O79 1.90, Cl109 2.18", "Mo106": "O107 1.68, O108 1.71, O69 1.85, Cl110 2.27", "Cl109": "Ga81 2.18"}, "bader_charges_e": {"O69": -1.16, "Ga81": 1.88, "Mo106": 2.6, "Cl109": -0.65, "sum over the atoms from the gas": -0.25}, "gap_eV": {"r²SCAN+rVV10": 1.88, "HSE06-D3(BJ)": 3.02}, "dipole_e_Å": -0.72}], "positions_Å": {"the path's end": "O66 6.10 5.56 16.11; O67 8.25 7.83 15.79; O69 11.01 6.81 16.96; Zn73 10.04 8.40 16.34; O79 9.05 5.03 15.60; Ga81 7.78 6.16 16.45; Ga84 10.93 5.31 15.54; Mo106 12.43 6.54 18.12; O107 12.87 8.08 18.63; O108 13.80 5.89 17.32; Cl109 8.28 6.10 18.58; Cl110 11.96 5.43 20.04"}}, {"sort": "addition of the face's O–H to its oxo ligand", "equation": "O–H* + MoO₂Cl₂ → O–MoOCl₂(OH)*", "outcome": "DFT's search first gave a path at whose start a proton had already moved. DFT drove that back, to a minimum at about -1.80 eV in r²SCAN+rVV10, and the saddle on that way is the one given. The rest of the path has a saddle 0.20 eV lower in r²SCAN+rVV10, and any doubts or notes on a saddle are that part's. The other proposed paths weren't followed again. The product has a lower form, which a learned potential found and DFT relaxed, and the way to it wasn't calculated. The reaction energy is that form's.", "doubts": ["Some of these results are doubtful; see the notes after them."], "values": [{"quantity": "barrier, from the bound molecule to the highest saddle", "eV": {"r²SCAN+rVV10": 0.86, "HSE06-D3(BJ)": 0.83, "optB88-vdW": 0.76, "rev-vdW-DF2": 0.72, "ωB97M-V": 0.91}, "agreement": "The slab's 5 methods with dispersion span 0.19 eV, or 22% of r²SCAN+rVV10's value."}, {"quantity": "energy of the highest saddle, from the reactants apart", "eV": {"r²SCAN+rVV10": -1.23, "HSE06-D3(BJ)": -1.23, "optB88-vdW": -1.08, "rev-vdW-DF2": -0.89, "ωB97M-V": -1.15}, "agreement": "The slab's 5 methods with dispersion agree on the sign, and span 0.34 eV, or 28% of r²SCAN+rVV10's value."}, {"quantity": "reaction energy with all the products on the surface, from the reactants apart", "eV": {"r²SCAN+rVV10": -1.7, "HSE06-D3(BJ)": -1.66, "optB88-vdW": -1.51, "rev-vdW-DF2": -1.31, "ωB97M-V": -1.62}, "agreement": "The slab's 5 methods with dispersion agree on the sign, and span 0.39 eV, or 23% of r²SCAN+rVV10's value."}], "states": [{"state": "the saddle", "lengths_Å": {"O61–H98": 1.16, "O97–Mo106": 2.0, "O97–H98": 1.3}, "imaginary_wavenumber_per_cm": 611, "bonded_neighbours_Å": {"O61": "H99 0.98, H98 1.16, Zn60 2.04, Zn75 2.14", "O97": "Ga83 1.87, Mo106 2.00", "H98": "O61 1.16", "Mo106": "O108 1.68, O107 1.72, O97 2.00, O66 2.22, Cl110 2.40, Cl109 2.63"}, "bader_charges_e": {"O61": -1.24, "O97": -1.21, "H98": 0.63, "Mo106": 2.66}, "gap_eV": {"r²SCAN+rVV10": 1.98, "HSE06-D3(BJ)": 3.11}, "dipole_e_Å": -0.73}, {"state": "the settled product", "bonded_neighbours_Å": {"O61": "H98 0.97, Zn75 1.97, Zn60 1.97", "O97": "Mo106 1.80, Ga83 1.88", "H98": "O61 0.97", "H99": "O107 0.96", "Mo106": "O108 1.67, O97 1.80, O107 1.91, O66 2.09, Cl110 2.39, Cl109 2.75", "O107": "H99 0.96, Mo106 1.91"}, "bader_charges_e": {"O61": -1.27, "O97": -1.04, "H98": 0.62, "H99": 0.61, "Mo106": 2.72, "O107": -1.12}, "gap_eV": {"r²SCAN+rVV10": 1.35, "HSE06-D3(BJ)": 2.49}, "dipole_e_Å": -0.5}], "notes_on_the_results": {"doubts": ["Its top is that of an earlier step, on the one way that DFT traced back from its path's start, and another way might be lower."]}}], "other_sorts_that_were_searched": [{"sort": "exchange of its Cl with the face's O–H", "equation": "O–H* + MoO₂Cl₂ → O–MoO₂Cl* + HCl", "outcome": "The potential ranked it behind those above, so DFT didn't follow it."}], "rates": {"about": "Rates are by transition-state theory, from each named method's energies on r²SCAN+rVV10's structures, with a value for each temperature. The spread is the range of the methods' logarithms. rev-vdW-DF2 and optB88-vdW are close kin, so their agreement shows little. Gases are ideal, with their translation, rigid rotation, symmetry number and spin. Calculated vibrations are r²SCAN+rVV10's harmonic ones, of the whole molecule and of the surface's light atoms that it engages. A small imaginary one counts as real, and any under 50 cm⁻¹ is raised to that. Estimated vibrations come from a rule of ours, which turns a gas's rigid motions into soft vibrations and is fitted to calculated ones, so their prefactors are only typical ones. On 919 calculated states, most of them outside that fit, it misses the free energy's thermal part by 12% on average (about 13-fold in a rate at 280 °C), and by far more with bulky ligands, so it's shifted to match a like calculated state where there is one. Every site is taken to cover 0.2 nm², to match the calculated one, to ignore its neighbours and to trap each molecule that strikes it while it's empty. Desorption follows from that by detailed balance. “At once” marks a constant over kT/h, about 10¹³ s⁻¹, where this theory fails and no spread is given. A reaction's rate is how fast an unreacted site is converted for good, if that were its only reaction. A product can fall back until its by-product leaves, or until a further step uses it up, which is assumed to take a second. Only the time that a site spends unreacted is counted, so a rate can exceed that step's. A reaction with no barrier, whose product lies below the bound molecule, is taken straight from the gas, with no wait as that molecule, so its rate is an upper limit. The rate includes the wait for a molecule, so it can't exceed the collisions, and methods that all reach that limit may still differ on the barrier. Tunnelling, other conformers and a weakly bound molecule's free gliding are left out, so the spread isn't the whole error. These are single steps on an ideal face, and not rates of growth.", "celsius": [150, 250, 350, 450], "gas_pressure_Pa": 10, "log10_collisions_with_a_site_per_second": [4.3, 4.2, 4.2, 4.1], "the_whole_molecule": {"vibrations": "calculated", "entropy_of_adsorption_J_per_mol_K_at_250_C_and_1_bar": -217, "desorption": {"log10_prefactor_per_second_at_250_C": 19.3, "arrhenius_activation_energy_eV_at_250_C": {"r²SCAN+rVV10": 1.99, "rev-vdW-DF2": 1.5, "optB88-vdW": 1.75, "HSE06-D3(BJ)": 1.96, "ωB97M-V": 1.96}, "log10_rate_constant_per_second": {"r²SCAN+rVV10": [-4.4, 0.2, 3.2, 5.4], "rev-vdW-DF2": [1.4, 4.8, 7.1, 8.8], "optB88-vdW": [-1.5, 2.5, 5.2, 7.1], "HSE06-D3(BJ)": [-4.1, 0.4, 3.4, 5.6], "ωB97M-V": [-4.0, 0.4, 3.5, 5.6], "spread": [5.8, 4.6, 3.9, 3.4]}}, "log10_share_of_sites_taken_if_it_did_not_react": {"r²SCAN+rVV10": [0.0, 0.0, 0.0, -1.3], "rev-vdW-DF2": [0.0, -0.7, -3.0, -4.6], "optB88-vdW": [0.0, 0.0, -1.0, -3.0], "HSE06-D3(BJ)": [0.0, 0.0, -0.1, -1.5], "ωB97M-V": [0.0, 0.0, -0.1, -1.5], "spread": [0.0, 0.7, 3.0, 3.3]}}, "reactions": [{"equation": "MoO₂Cl₂ → MoO₂Cl* + Cl*", "note": "No barrier was found on the path to its product. By r²SCAN+rVV10 at 350 °C its product mostly falls back, so its rate rests on the assumed further step, and would be higher if that is quicker.", "vibrations": "calculated", "log10_rate_of_first_reaching_its_product_per_site_per_second": {"r²SCAN+rVV10": [4.3, 4.2, 4.2, 4.1], "rev-vdW-DF2": [4.3, 4.2, 4.2, 4.1], "optB88-vdW": [4.3, 4.2, 4.2, 4.1], "HSE06-D3(BJ)": [4.3, 4.2, 4.2, 4.1], "ωB97M-V": [4.3, 4.2, 4.2, 4.1], "spread": [0.0, 0.0, 0.0, 0.0]}, "log10_rate_per_site_per_second_if_it_were_the_only_reaction": {"r²SCAN+rVV10": [4.3, 4.2, 3.6, 1.4], "rev-vdW-DF2": [4.3, 4.1, 1.7, -0.3], "optB88-vdW": [4.3, 4.2, 3.8, 1.6], "HSE06-D3(BJ)": [4.3, 4.2, 4.0, 2.1], "ωB97M-V": [4.3, 4.2, 4.0, 2.1], "spread": [0.0, 0.1, 2.3, 2.4]}}, {"equation": "O–H* + MoO₂Cl₂ → O–MoOCl₂(OH)*", "note": "By r²SCAN+rVV10 at 150 °C its product mostly falls back, so its rate rests on the assumed further step, and would be higher if that is quicker.", "vibrations": "calculated and estimated", "over_its_transition_state_from_the_bound_molecule": {"log10_prefactor_per_second_at_250_C": 12.9, "log10_rate_constant_per_second": {"r²SCAN+rVV10": [3.9, 5.6, 6.8, 7.6], "rev-vdW-DF2": [5.5, 6.9, 7.9, 8.6], "optB88-vdW": [5.0, 6.5, 7.5, 8.3], "HSE06-D3(BJ)": [4.1, 5.8, 6.9, 7.8], "ωB97M-V": [3.2, 5.1, 6.3, 7.2], "spread": [2.3, 1.8, 1.6, 1.4]}}, "log10_rate_per_site_per_second_if_it_were_the_only_reaction": {"r²SCAN+rVV10": [-2.6, -1.7, -1.1, -2.0], "rev-vdW-DF2": [-1.4, -1.5, -3.3, -4.6], "optB88-vdW": [-2.0, -1.2, -1.7, -3.3], "HSE06-D3(BJ)": [-2.8, -1.9, -1.3, -2.2], "ωB97M-V": [-3.3, -2.2, -1.6, -2.5], "spread": [1.9, 1.0, 2.2, 2.6]}}]}, "notes_on_the_results": {"doubts": ["The bound molecule has a bond far longer than in the gas (Mo–Cl, by 22%), so it's only loosely called whole."]}, "run_times": ["placing of the adsorbate's starts, by geometry alone: 2 s on 4 vCPUs (AMD EPYC).", "relaxations with a learned potential, and not DFT, 2 runs (110 atoms): 2 to 34 s each on one shared H100.", "anneals by molecular dynamics, and relaxations with a learned potential, and not DFT, 3 runs (110 atoms): 36 to 79 s each on one shared H100.", "search for poses with the learned potential PET-MAD-S 1.6.0 and D3 (110 atoms): 1,612 s on 16 vCPUs (AMD EPYC).", "r²SCAN+rVV10 relaxation, with the learned potential PET-MAD choosing the steps, 12 runs (105 to 110 atoms): 35 to 196 s each on 16 vCPUs (AMD EPYC, Intel Xeon).", "r²SCAN+rVV10 single point, with a search for lower electronic states, 12 runs (105 to 110 atoms): 66 to 225 s each on 16 vCPUs (AMD EPYC, Intel Xeon).", "r²SCAN+rVV10 relaxation of a molecule in the DFT code, with the learned potential PET-MAD choosing the steps (5 atoms): 22 s on 8 vCPUs (AMD EPYC).", "r²SCAN+rVV10 single point of a molecule in the DFT code, with a search for lower electronic states (5 atoms): 33 s on 8 vCPUs (AMD EPYC).", "search for the step's paths with the learned potential PET-MAD and D3(BJ), 3 runs (110 atoms): 4,002 to 8,339 s each on 16 vCPUs (AMD EPYC).", "first guesses at the step's saddles with the learned potential PET-MAD and D3(BJ), 3 runs (110 atoms): 276 to 451 s each on 16 vCPUs (AMD EPYC, Intel Xeon).", "searches for saddles and their ends with a learned potential, and not DFT, 9 runs (110 atoms): 41 to 485 s each on one shared H100.", "turning groups about their bonds, with no energies, 3 runs: 2 to 5 s each on 4 vCPUs (AMD EPYC, Intel Xeon).", "checks of the proposed structures with the learned potential PET-MAD and D3(BJ), 3 runs (110 atoms): 309 to 578 s each on 8 vCPUs (AMD EPYC, Intel Xeon).", "r²SCAN+rVV10 search for saddles and their ends in the DFT code, with the learned potential PET-MAD choosing the steps, 2 runs (110 atoms): 150 to 570 s each on 32 vCPUs (AMD EPYC).", "rev-vdW-DF2 single point of a molecule in the DFT code, with a search for lower electronic states (5 atoms): 16 s on 8 vCPUs (AMD EPYC).", "optB88-vdW single point of a molecule in the DFT code, with a search for lower electronic states (5 atoms): 15 s on 8 vCPUs (AMD EPYC).", "HSE06-D3(BJ) single point of a molecule in the DFT code, with a search for lower electronic states (5 atoms): 23 s on 8 vCPUs (AMD EPYC).", "ωB97M-V single point of a molecule in the DFT code, with a search for lower electronic states (5 atoms): 38 s on 8 vCPUs (AMD EPYC).", "rev-vdW-DF2 single point, with a search for lower electronic states, 5 runs (105 to 110 atoms): 40 to 165 s each on 16 vCPUs (AMD EPYC, Intel Xeon).", "optB88-vdW single point, with a search for lower electronic states, 5 runs (105 to 110 atoms): 41 to 78 s each on 16 vCPUs (AMD EPYC, Intel Xeon).", "HSE06-D3(BJ) single point, with a search for lower electronic states, 5 runs (105 to 110 atoms): 188 to 940 s each on 16 vCPUs (AMD EPYC, Intel Xeon).", "ωB97M-V single point, with a search for lower electronic states, 5 runs (105 to 110 atoms): 551 to 1,952 s each on 16 vCPUs (AMD EPYC, Intel Xeon).", "rev-vdW-DF2 single points on 3 structures in the DFT code, with a search for lower electronic states (110 atoms): 122 s on 16 vCPUs (AMD EPYC).", "optB88-vdW single points on 3 structures in the DFT code, with a search for lower electronic states (110 atoms): 141 s on 16 vCPUs (AMD EPYC).", "HSE06-D3(BJ) single points on 3 structures in the DFT code, with a search for lower electronic states (110 atoms): 661 s on 16 vCPUs (AMD EPYC).", "ωB97M-V single points on 3 structures in the DFT code, with a search for lower electronic states (110 atoms): 2,009 s on 16 vCPUs (AMD EPYC).", "r²SCAN+rVV10 force constants by finite differences in the DFT code, 6 runs (105 to 110 atoms): 133 to 853 s each on 16 vCPUs (AMD EPYC, Intel Xeon).", "r²SCAN+rVV10 force constants by finite differences in the DFT code (5 atoms): 143 s on 8 vCPUs (AMD EPYC).", "r²SCAN+rVV10 search for saddles and their ends in the DFT code, with the learned potential PET-MAD choosing the steps, 2 runs (110 atoms): 488 to 688 s each on 16 vCPUs (AMD EPYC)."]}